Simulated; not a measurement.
{"material": "amorphous Zr₀.₆Lu₀.₄O₁.₅₄N₀.₁₇ on 4H-SiC", "family": "amorphous insulators on GaN and silicon carbide", "design": {"channel": "4H-SiC", "host": "Zr", "guest": "Lu", "share": 0.4, "nitrogen": 0.1}, "what": "one periodic stack of amorphous Zr₀.₆Lu₀.₄O₁.₅₄N₀.₁₇ and 4H-SiC(0001), with two interfaces", "formula": "Lu14Zr21C120H24N8O63Si120", "method": "Quenched from the melt with the learned potential PET-MAD, and partly relaxed in r²SCAN with the channel's inner planes held. The barriers use this stack's line-up, HSE06 edges for the channel, and dielectric-dependent PBE0 edges for the vibrating glass. The channel is two mirrored halves, whose backs are capped with hydrogen and face each other across a gap.", "check_against_measurements": {"summary": "Barriers for holes were compared with 18 photoemission values from three groups, mostly of simple oxides on GaN. A change of insulator within one group's values was 0.63 eV off, against 1.03 eV for predicting no change, but among the metal oxides alone it was hardly better than predicting no change. Barriers for electrons failed the same check (1.6 eV off, no better than no change), and oxynitrides, the interface's own dipole and the other properties are unchecked.", "properties": {"barrier for holes": {"bar": "missed, with an error in a change of 0.63 eV, where 0.5 was allowed and predicting no change gives 1.03", "least_change_taken_as_resolved": "0.65 eV"}}, "failed": {"barrier for electrons": "an error in a change of 1.63 eV, against a bar of 0.50 and 1.60 for predicting no change"}}, "known_limit": "Against 12 measured cases on GaN and SiC, ten of this method's conduction edges were within about 0.8 eV, as often high as low. MgO's was about 3 eV too low, and that of an oxide of Al and Ti 1.5 eV too high. So a change in the barrier for electrons between insulators was no better than predicting none.", "caveats": ["By our own rule, a cell is partly crystallised if its cations' strongest Bragg peak is over half a perfect crystal's. Glassy ones have 0.15 to 0.4 of it, and some lie between.", "The hybrid's gaps of these glasses can miss those of real films by about 2 eV either way. Silica's is 9.9 eV against a measured 8.9 (Afanas'ev and Stesmans, 2000), and MgO's barriers on GaN are 2.3 eV for holes and 0.1 for electrons, against a measured 1.2 and 2.8 (Supardan and colleagues, 2019)."], "quench_ps": 13.8, "partly_crystallised": false, "strongest_bragg_peak_of_the_cations": 0.282, "barriers_ev": {"electrons": 0.223, "holes": 1.598}, "r2scan_gap_at_one_k_point_ev": 2.087, "largest_force_left_ev_angstrom": 0.19, "structure_from_learned_potential": {"lattice_angstrom": [[9.228, 5.328, 0.0], [-9.228, 5.328, 0.0], [0.0, 0.0, 44.154]], "sites_fractional": [["Si", 0.9944, 0.5012, 0.6202], ["Si", 0.1657, 0.8374, 0.6196], ["Si", 0.9991, 0.0053, 0.6228], ["Si", 0.1672, 0.3417, 0.6193], ["Si", 0.3302, 0.6702, 0.6224], ["Si", 0.3296, 0.1733, 0.6204], ["Si", 0.5027, 0.5048, 0.6204], ["Si", 0.6636, 0.8344, 0.6226], ["Si", 0.5008, 0.0086, 0.6216], ["Si", 0.6665, 0.3405, 0.6209], ["Si", 0.8338, 0.672, 0.6205], ["Si", 0.8311, 0.1673, 0.621], ["C", 0.1642, 0.6683, 0.6065], ["C", 0.3333, 0.0058, 0.6068], ["C", 0.1638, 0.171, 0.6062], ["C", 0.3363, 0.507, 0.6064], ["C", 0.4985, 0.8382, 0.6083], ["C", 0.499, 0.3367, 0.6067], ["C", 0.667, 0.6716, 0.6066], ["C", 0.8305, 0.0005, 0.6074], ["C", 0.6671, 0.1726, 0.6069], ["C", 0.8312, 0.5042, 0.6059], ["C", 0.9998, 0.839, 0.6069], ["C", 0.9966, 0.3352, 0.6066], ["Si", 0.1664, 0.6667, 0.5638], ["Si", 0.3335, 0.001, 0.5638], ["Si", 0.1658, 0.1669, 0.5637], ["Si", 0.3342, 0.5016, 0.5637], ["Si", 0.4998, 0.8341, 0.5645], ["Si", 0.4998, 0.3338, 0.5637], ["Si", 0.6667, 0.6679, 0.5638], ["Si", 0.8327, 0.9997, 0.5643], ["Si", 0.6668, 0.1676, 0.5639], ["Si", 0.8329, 0.5006, 0.5635], ["Si", 0.9998, 0.8346, 0.5639], ["Si", 0.999, 0.3333, 0.5636], ["C", 0.1667, 0.5, 0.5495], ["C", 0.3333, 0.8333, 0.5495], ["C", 0.1667, 1.0, 0.5495], ["C", 0.3333, 0.3333, 0.5495], ["C", 0.5, 0.6667, 0.5495], ["C", 0.5, 0.1667, 0.5495], ["C", 0.6667, 0.5, 0.5495], ["C", 0.8333, 0.8333, 0.5495], ["C", 0.6667, 1.0, 0.5495], ["C", 0.8333, 0.3333, 0.5495], ["C", 0.0, 0.6667, 0.5495], ["C", 0.0, 0.1667, 0.5495], ["Si", 0.1667, 0.5, 0.5066], ["Si", 0.3333, 0.8333, 0.5066], ["Si", 0.1667, 1.0, 0.5066], ["Si", 0.3333, 0.3333, 0.5066], ["Si", 0.5, 0.6667, 0.5066], ["Si", 0.5, 0.1667, 0.5066], ["Si", 0.6667, 0.5, 0.5066], ["Si", 0.8333, 0.8333, 0.5066], ["Si", 0.6667, 1.0, 0.5066], ["Si", 0.8333, 0.3333, 0.5066], ["Si", 0.0, 0.6667, 0.5066], ["Si", 0.0, 0.1667, 0.5066], ["C", 0.1667, 0.6667, 0.4923], ["C", 0.3333, 0.0, 0.4923], ["C", 0.1667, 0.1667, 0.4923], ["C", 0.3333, 0.5, 0.4923], ["C", 0.5, 0.8333, 0.4923], ["C", 0.5, 0.3333, 0.4923], ["C", 0.6667, 0.6667, 0.4923], ["C", 0.8333, 0.0, 0.4923], ["C", 0.6667, 0.1667, 0.4923], ["C", 0.8333, 0.5, 0.4923], ["C", 0.0, 0.8333, 0.4923], ["C", 0.0, 0.3333, 0.4923], ["Si", 0.1667, 0.6667, 0.4496], ["Si", 0.3333, 0.0, 0.4496], ["Si", 0.1667, 0.1667, 0.4496], ["Si", 0.3333, 0.5, 0.4496], ["Si", 0.5, 0.8333, 0.4496], ["Si", 0.5, 0.3333, 0.4496], ["Si", 0.6667, 0.6667, 0.4496], ["Si", 0.8333, 0.0, 0.4496], ["Si", 0.6667, 0.1667, 0.4496], ["Si", 0.8333, 0.5, 0.4496], ["Si", 0.0, 0.8333, 0.4496], ["Si", 0.0, 0.3333, 0.4496], ["C", 1.0, 0.5, 0.4354], ["C", 0.1667, 0.8333, 0.4354], ["C", 0.0, 0.0, 0.4354], ["C", 0.1667, 0.3333, 0.4354], ["C", 0.3333, 0.6667, 0.4354], ["C", 0.3333, 0.1667, 0.4354], ["C", 0.5, 0.5, 0.4354], ["C", 0.6667, 0.8333, 0.4354], ["C", 0.5, 1.0, 0.4354], ["C", 0.6667, 0.3333, 0.4354], ["C", 0.8333, 0.6667, 0.4354], ["C", 0.8333, 0.1667, 0.4354], ["Si", 1.0, 0.5, 0.3926], ["Si", 0.1667, 0.8333, 0.3926], ["Si", 0.0, 0.0, 0.3926], ["Si", 0.1667, 0.3333, 0.3926], ["Si", 0.3333, 0.6667, 0.3926], ["Si", 0.3333, 0.1667, 0.3926], ["Si", 0.5, 0.5, 0.3926], ["Si", 0.6667, 0.8333, 0.3926], ["Si", 0.5, 1.0, 0.3926], ["Si", 0.6667, 0.3333, 0.3926], ["Si", 0.8333, 0.6667, 0.3926], ["Si", 0.8333, 0.1667, 0.3926], ["C", 0.1667, 0.6667, 0.3783], ["C", 0.3333, 0.0, 0.3783], ["C", 0.1667, 0.1667, 0.3783], ["C", 0.3333, 0.5, 0.3783], ["C", 0.5, 0.8333, 0.3783], ["C", 0.5, 0.3333, 0.3783], ["C", 0.6667, 0.6667, 0.3783], ["C", 0.8333, 0.0, 0.3783], ["C", 0.6667, 0.1667, 0.3783], ["C", 0.8333, 0.5, 0.3783], ["C", 0.0, 0.8333, 0.3783], ["C", 0.0, 0.3333, 0.3783], ["H", 0.1667, 0.6667, 0.354], ["H", 0.3333, 0.0, 0.354], ["H", 0.1667, 0.1667, 0.354], ["H", 0.3333, 0.5, 0.354], ["H", 0.5, 0.8333, 0.354], ["H", 0.5, 0.3333, 0.354], ["H", 0.6667, 0.6667, 0.354], ["H", 0.8333, 0.0, 0.354], ["H", 0.6667, 0.1667, 0.354], ["H", 0.8333, 0.5, 0.354], ["H", 0.0, 0.8333, 0.354], ["H", 0.0, 0.3333, 0.354], ["Si", 0.9994, 0.5036, 0.9999], ["Si", 0.1701, 0.8343, 0.9985], ["Si", 0.0064, 0.0003, 0.9996], ["Si", 0.1711, 0.3321, 0.0014], ["Si", 0.3282, 0.6599, 0.0005], ["Si", 0.3367, 0.1664, 0.0014], ["Si", 0.5037, 0.4961, 0.9997], ["Si", 0.6586, 0.8248, 0.9999], ["Si", 0.4999, 0.9975, 0.9995], ["Si", 0.6673, 0.331, 0.0008], ["Si", 0.8344, 0.6716, 0.0005], ["Si", 0.8358, 0.1692, 0.9993], ["C", 0.1654, 0.6669, 0.0141], ["C", 0.3346, 0.999, 0.014], ["C", 0.1686, 0.1657, 0.0148], ["C", 0.3364, 0.4971, 0.0145], ["C", 0.4966, 0.8297, 0.0141], ["C", 0.5017, 0.3317, 0.0149], ["C", 0.6656, 0.6646, 0.0146], ["C", 0.8331, 0.9973, 0.0117], ["C", 0.6685, 0.1643, 0.0139], ["C", 0.8332, 0.5013, 0.014], ["C", 0.0045, 0.8353, 0.0141], ["C", 0.003, 0.3357, 0.0132], ["Si", 0.1662, 0.667, 0.0569], ["Si", 0.3333, 0.9994, 0.057], ["Si", 0.1669, 0.1663, 0.0575], ["Si", 0.3341, 0.4995, 0.0572], ["Si", 0.4993, 0.8327, 0.0569], ["Si", 0.5003, 0.3333, 0.0574], ["Si", 0.6661, 0.6662, 0.0572], ["Si", 0.833, 0.9993, 0.0563], ["Si", 0.6669, 0.166, 0.0569], ["Si", 0.8335, 0.5005, 0.057], ["Si", 0.0012, 0.8339, 0.0569], ["Si", 0.0005, 0.3341, 0.0568], ["C", 0.1667, 0.5, 0.0712], ["C", 0.3333, 0.8333, 0.0712], ["C", 0.1667, 1.0, 0.0712], ["C", 0.3333, 0.3333, 0.0712], ["C", 0.5, 0.6667, 0.0712], ["C", 0.5, 0.1667, 0.0712], ["C", 0.6667, 0.5, 0.0712], ["C", 0.8333, 0.8333, 0.0712], ["C", 0.6667, 1.0, 0.0712], ["C", 0.8333, 0.3333, 0.0712], ["C", 0.0, 0.6667, 0.0712], ["C", 0.0, 0.1667, 0.0712], ["Si", 0.1667, 0.5, 0.114], ["Si", 0.3333, 0.8333, 0.114], ["Si", 0.1667, 1.0, 0.114], ["Si", 0.3333, 0.3333, 0.114], ["Si", 0.5, 0.6667, 0.114], ["Si", 0.5, 0.1667, 0.114], ["Si", 0.6667, 0.5, 0.114], ["Si", 0.8333, 0.8333, 0.114], ["Si", 0.6667, 1.0, 0.114], ["Si", 0.8333, 0.3333, 0.114], ["Si", 0.0, 0.6667, 0.114], ["Si", 0.0, 0.1667, 0.114], ["C", 0.1667, 0.6667, 0.1283], ["C", 0.3333, 0.0, 0.1283], ["C", 0.1667, 0.1667, 0.1283], ["C", 0.3333, 0.5, 0.1283], ["C", 0.5, 0.8333, 0.1283], ["C", 0.5, 0.3333, 0.1283], ["C", 0.6667, 0.6667, 0.1283], ["C", 0.8333, 0.0, 0.1283], ["C", 0.6667, 0.1667, 0.1283], ["C", 0.8333, 0.5, 0.1283], ["C", 0.0, 0.8333, 0.1283], ["C", 0.0, 0.3333, 0.1283], ["Si", 0.1667, 0.6667, 0.1711], ["Si", 0.3333, 0.0, 0.1711], ["Si", 0.1667, 0.1667, 0.1711], ["Si", 0.3333, 0.5, 0.1711], ["Si", 0.5, 0.8333, 0.1711], ["Si", 0.5, 0.3333, 0.1711], ["Si", 0.6667, 0.6667, 0.1711], ["Si", 0.8333, 0.0, 0.1711], ["Si", 0.6667, 0.1667, 0.1711], ["Si", 0.8333, 0.5, 0.1711], ["Si", 0.0, 0.8333, 0.1711], ["Si", 0.0, 0.3333, 0.1711], ["C", 1.0, 0.5, 0.1852], ["C", 0.1667, 0.8333, 0.1852], ["C", 0.0, 0.0, 0.1852], ["C", 0.1667, 0.3333, 0.1852], ["C", 0.3333, 0.6667, 0.1852], ["C", 0.3333, 0.1667, 0.1852], ["C", 0.5, 0.5, 0.1852], ["C", 0.6667, 0.8333, 0.1852], ["C", 0.5, 1.0, 0.1852], ["C", 0.6667, 0.3333, 0.1852], ["C", 0.8333, 0.6667, 0.1852], ["C", 0.8333, 0.1667, 0.1852], ["Si", 1.0, 0.5, 0.2281], ["Si", 0.1667, 0.8333, 0.2281], ["Si", 0.0, 0.0, 0.2281], ["Si", 0.1667, 0.3333, 0.2281], ["Si", 0.3333, 0.6667, 0.2281], ["Si", 0.3333, 0.1667, 0.2281], ["Si", 0.5, 0.5, 0.2281], ["Si", 0.6667, 0.8333, 0.2281], ["Si", 0.5, 1.0, 0.2281], ["Si", 0.6667, 0.3333, 0.2281], ["Si", 0.8333, 0.6667, 0.2281], ["Si", 0.8333, 0.1667, 0.2281], ["C", 0.1667, 0.6667, 0.2424], ["C", 0.3333, 0.0, 0.2424], ["C", 0.1667, 0.1667, 0.2424], ["C", 0.3333, 0.5, 0.2424], ["C", 0.5, 0.8333, 0.2424], ["C", 0.5, 0.3333, 0.2424], ["C", 0.6667, 0.6667, 0.2424], ["C", 0.8333, 0.0, 0.2424], ["C", 0.6667, 0.1667, 0.2424], ["C", 0.8333, 0.5, 0.2424], ["C", 0.0, 0.8333, 0.2424], ["C", 0.0, 0.3333, 0.2424], ["H", 0.1667, 0.6667, 0.2666], ["H", 0.3333, 0.0, 0.2666], ["H", 0.1667, 0.1667, 0.2666], ["H", 0.3333, 0.5, 0.2666], ["H", 0.5, 0.8333, 0.2666], ["H", 0.5, 0.3333, 0.2666], ["H", 0.6667, 0.6667, 0.2666], ["H", 0.8333, 0.0, 0.2666], ["H", 0.6667, 0.1667, 0.2666], ["H", 0.8333, 0.5, 0.2666], ["H", 0.0, 0.8333, 0.2666], ["H", 0.0, 0.3333, 0.2666], ["N", 0.4019, 0.7903, 0.9081], ["O", 0.175, 0.8344, 0.9609], ["O", 0.5462, 0.6219, 0.8853], ["O", 0.0229, 0.0148, 0.9618], ["Lu", 0.038, 0.8728, 0.7389], ["Lu", 0.8835, 0.1078, 0.8656], ["O", 0.6416, 0.8098, 0.9624], ["Lu", 0.3276, 0.0231, 0.6863], ["O", 0.7305, 0.9463, 0.8982], ["O", 0.1268, 0.292, 0.8531], ["O", 0.6962, 0.6756, 0.7922], ["Zr", 0.8213, 0.9805, 0.6893], ["O", 0.6074, 0.3954, 0.8434], ["O", 0.1381, 0.5665, 0.7237], ["N", 0.4476, 0.145, 0.9046], ["O", 0.8167, 0.1556, 0.6585], ["O", 0.3704, 0.4019, 0.8242], ["O", 0.7035, 0.9019, 0.8407], ["Zr", 0.3279, 0.3023, 0.7473], ["O", 0.6711, 0.3518, 0.6585], ["Zr", 0.5876, 0.7271, 0.7556], ["Zr", 0.284, 0.5244, 0.8009], ["O", 0.4543, 0.7422, 0.7226], ["O", 0.9132, 0.6541, 0.7179], ["Zr", 0.5809, 0.1638, 0.7594], ["O", 0.8494, 0.1797, 0.9616], ["Zr", 0.8329, 0.883, 0.8109], ["O", 0.1292, 0.8043, 0.8996], ["O", 0.5912, 0.1456, 0.8091], ["O", 0.9835, 0.5183, 0.8476], ["Lu", 0.4592, 0.6372, 0.9349], ["O", 0.9194, 0.1464, 0.8121], ["O", 0.1716, 0.838, 0.6569], ["Lu", 0.8234, 0.9892, 0.9407], ["O", 0.8414, 0.6935, 0.9642], ["O", 0.9849, 0.5033, 0.6574], ["N", 0.5, 0.2975, 0.7668], ["O", 0.8094, 0.2559, 0.7655], ["O", 0.3576, 0.3612, 0.9114], ["Zr", 0.2031, 0.1872, 0.9335], ["Zr", 0.5415, 0.8166, 0.8731], ["Zr", 0.142, 0.6568, 0.6821], ["O", 0.8037, 0.4842, 0.7926], ["O", 0.5185, 0.5124, 0.6578], ["Zr", 0.0019, 0.6427, 0.8123], ["O", 0.2204, 0.108, 0.7213], ["O", 0.5096, 0.4901, 0.9623], ["O", 0.7547, 0.2177, 0.8614], ["O", 0.1859, 0.4861, 0.9006], ["O", 0.0009, 0.1753, 0.7133], ["O", 0.1735, 0.3218, 0.9629], ["Lu", 0.1859, 0.6532, 0.873], ["O", 0.3999, 0.9657, 0.766], ["O", 0.8443, 0.8905, 0.7279], ["Zr", 0.152, 0.1781, 0.8187], ["O", 0.3177, 0.1789, 0.6577], ["O", 0.3104, 0.6343, 0.9645], ["Zr", 0.7356, 0.541, 0.6921], ["N", 0.7469, 0.5013, 0.9093], ["Zr", 0.1535, 0.2055, 0.6844], ["Lu", 0.9321, 0.4907, 0.7478], ["O", 0.4906, 0.9912, 0.9628], ["Lu", 0.7225, 0.5869, 0.8688], ["Zr", 0.3242, 0.4501, 0.8687], ["Lu", 0.8442, 0.3035, 0.8148], ["Zr", 0.561, 0.354, 0.9299], ["O", 0.4737, 0.9616, 0.8574], ["O", 0.9025, 0.7376, 0.8377], ["Lu", 0.8955, 0.1086, 0.7571], ["O", 0.507, 0.0344, 0.6589], ["N", 0.3456, 0.6303, 0.846], ["Lu", 0.4248, 0.9045, 0.8111], ["O", 0.7104, 0.9187, 0.777], ["O", 0.9943, 0.5076, 0.9618], ["O", 0.6591, 0.8281, 0.6605], ["O", 0.1736, 0.357, 0.6558], ["O", 0.2872, 0.1127, 0.8373], ["N", 0.3996, 0.7218, 0.7825], ["O", 0.3194, 0.4033, 0.7096], ["Zr", 0.4391, 0.5981, 0.6881], ["O", 0.0152, 0.9841, 0.7828], ["Zr", 0.2874, 0.7562, 0.7474], ["Zr", 0.3548, 0.9324, 0.9274], ["O", 0.998, 0.0045, 0.8465], ["Lu", 0.0358, 0.3642, 0.935], ["Zr", 0.6826, 0.1944, 0.6878], ["O", 0.4424, 0.5098, 0.7701], ["Zr", 0.5495, 0.1774, 0.8597], ["O", 0.3358, 0.1727, 0.9638], ["O", 0.5065, 0.1332, 0.7149], ["O", 0.6149, 0.6107, 0.7158], ["O", 0.2123, 0.8393, 0.7139], ["O", 0.8322, 0.669, 0.6574], ["O", 0.7589, 0.376, 0.7148], ["Lu", 0.1328, 0.9204, 0.8584], ["O", 0.7229, 0.07, 0.7166], ["O", 0.1779, 0.2857, 0.7773], ["N", 0.9987, 0.0196, 0.6618], ["O", 0.1986, 0.8001, 0.8313], ["Lu", 0.9572, 0.6534, 0.9337], ["N", 0.3194, 0.665, 0.6617], ["O", 0.0166, 0.1644, 0.9126], ["Zr", 0.5815, 0.4527, 0.7989], ["O", 0.0849, 0.729, 0.7687], ["O", 0.6602, 0.3244, 0.9642], ["O", 0.0763, 0.4924, 0.7928]]}, "structure_after_r2scan": {"lattice_angstrom": [[9.228, 5.328, 0.0], [-9.228, 5.328, 0.0], [0.0, 0.0, 44.154]], "sites_fractional": [["Si", 0.9959, 0.5002, 0.6205], ["Si", 0.1667, 0.8346, 0.6202], ["Si", 0.9992, 0.0029, 0.6226], ["Si", 0.1684, 0.3388, 0.6198], ["Si", 0.3321, 0.6673, 0.6224], ["Si", 0.3296, 0.17, 0.6204], ["Si", 0.5021, 0.5025, 0.6197], ["Si", 0.6652, 0.8327, 0.6222], ["Si", 0.5015, 0.0057, 0.621], ["Si", 0.668, 0.3388, 0.6206], ["Si", 0.8337, 0.6695, 0.6205], ["Si", 0.8329, 0.1644, 0.6205], ["C", 0.1655, 0.6666, 0.6068], ["C", 0.3334, 0.0031, 0.6069], ["C", 0.1645, 0.169, 0.6062], ["C", 0.3356, 0.504, 0.6062], ["C", 0.4995, 0.836, 0.6081], ["C", 0.4995, 0.334, 0.6067], ["C", 0.6676, 0.6695, 0.6064], ["C", 0.8315, 0.9984, 0.6069], ["C", 0.6684, 0.1708, 0.6068], ["C", 0.8325, 0.5027, 0.606], ["C", 0.0008, 0.8366, 0.6073], ["C", 0.9983, 0.3341, 0.607], ["Si", 0.1666, 0.6664, 0.5639], ["Si", 0.3333, 0.0005, 0.5639], ["Si", 0.1659, 0.1666, 0.5638], ["Si", 0.3339, 0.501, 0.5637], ["Si", 0.4998, 0.8335, 0.5645], ["Si", 0.4998, 0.3332, 0.5637], ["Si", 0.667, 0.6676, 0.5637], ["Si", 0.833, 0.9992, 0.5641], ["Si", 0.667, 0.1674, 0.5638], ["Si", 0.8331, 0.5004, 0.5635], ["Si", 0.0, 0.8342, 0.5641], ["Si", 0.9994, 0.3332, 0.5639], ["C", 0.1667, 0.5, 0.5495], ["C", 0.3333, 0.8333, 0.5495], ["C", 0.1667, 1.0, 0.5495], ["C", 0.3333, 0.3333, 0.5495], ["C", 0.5, 0.6667, 0.5495], ["C", 0.5, 0.1667, 0.5495], ["C", 0.6667, 0.5, 0.5495], ["C", 0.8333, 0.8333, 0.5495], ["C", 0.6667, 1.0, 0.5495], ["C", 0.8333, 0.3333, 0.5495], ["C", 0.0, 0.6667, 0.5495], ["C", 0.0, 0.1667, 0.5495], ["Si", 0.1667, 0.5, 0.5066], ["Si", 0.3333, 0.8333, 0.5066], ["Si", 0.1667, 1.0, 0.5066], ["Si", 0.3333, 0.3333, 0.5066], ["Si", 0.5, 0.6667, 0.5066], ["Si", 0.5, 0.1667, 0.5066], ["Si", 0.6667, 0.5, 0.5066], ["Si", 0.8333, 0.8333, 0.5066], ["Si", 0.6667, 1.0, 0.5066], ["Si", 0.8333, 0.3333, 0.5066], ["Si", 0.0, 0.6667, 0.5066], ["Si", 0.0, 0.1667, 0.5066], ["C", 0.1667, 0.6667, 0.4923], ["C", 0.3333, 0.0, 0.4923], ["C", 0.1667, 0.1667, 0.4923], ["C", 0.3333, 0.5, 0.4923], ["C", 0.5, 0.8333, 0.4923], ["C", 0.5, 0.3333, 0.4923], ["C", 0.6667, 0.6667, 0.4923], ["C", 0.8333, 0.0, 0.4923], ["C", 0.6667, 0.1667, 0.4923], ["C", 0.8333, 0.5, 0.4923], ["C", 0.0, 0.8333, 0.4923], ["C", 0.0, 0.3333, 0.4923], ["Si", 0.1667, 0.6667, 0.4496], ["Si", 0.3333, 0.0, 0.4496], ["Si", 0.1667, 0.1667, 0.4496], ["Si", 0.3333, 0.5, 0.4496], ["Si", 0.5, 0.8333, 0.4496], ["Si", 0.5, 0.3333, 0.4496], ["Si", 0.6667, 0.6667, 0.4496], ["Si", 0.8333, 0.0, 0.4496], ["Si", 0.6667, 0.1667, 0.4496], ["Si", 0.8333, 0.5, 0.4496], ["Si", 0.0, 0.8333, 0.4496], ["Si", 0.0, 0.3333, 0.4496], ["C", 1.0, 0.5, 0.4354], ["C", 0.1667, 0.8333, 0.4354], ["C", 0.0, 0.0, 0.4354], ["C", 0.1667, 0.3333, 0.4354], ["C", 0.3333, 0.6667, 0.4354], ["C", 0.3333, 0.1667, 0.4354], ["C", 0.5, 0.5, 0.4354], ["C", 0.6667, 0.8333, 0.4354], ["C", 0.5, 1.0, 0.4354], ["C", 0.6667, 0.3333, 0.4354], ["C", 0.8333, 0.6667, 0.4354], ["C", 0.8333, 0.1667, 0.4354], ["Si", 1.0, 0.5, 0.3926], ["Si", 0.1667, 0.8333, 0.3926], ["Si", 0.0, 0.0, 0.3926], ["Si", 0.1667, 0.3333, 0.3926], ["Si", 0.3333, 0.6667, 0.3926], ["Si", 0.3333, 0.1667, 0.3926], ["Si", 0.5, 0.5, 0.3926], ["Si", 0.6667, 0.8333, 0.3926], ["Si", 0.5, 1.0, 0.3926], ["Si", 0.6667, 0.3333, 0.3926], ["Si", 0.8333, 0.6667, 0.3926], ["Si", 0.8333, 0.1667, 0.3926], ["C", 0.1667, 0.6667, 0.3783], ["C", 0.3333, 0.0, 0.3783], ["C", 0.1667, 0.1667, 0.3783], ["C", 0.3333, 0.5, 0.3783], ["C", 0.5, 0.8333, 0.3783], ["C", 0.5, 0.3333, 0.3783], ["C", 0.6667, 0.6667, 0.3783], ["C", 0.8333, 0.0, 0.3783], ["C", 0.6667, 0.1667, 0.3783], ["C", 0.8333, 0.5, 0.3783], ["C", 0.0, 0.8333, 0.3783], ["C", 0.0, 0.3333, 0.3783], ["H", 0.1667, 0.6667, 0.354], ["H", 0.3333, 0.0, 0.354], ["H", 0.1667, 0.1667, 0.354], ["H", 0.3333, 0.5, 0.354], ["H", 0.5, 0.8333, 0.354], ["H", 0.5, 0.3333, 0.354], ["H", 0.6667, 0.6667, 0.354], ["H", 0.8333, 0.0, 0.354], ["H", 0.6667, 0.1667, 0.354], ["H", 0.8333, 0.5, 0.354], ["H", 0.0, 0.8333, 0.354], ["H", 0.0, 0.3333, 0.354], ["Si", 0.9995, 0.5014, 0.0001], ["Si", 0.1699, 0.8329, 0.9984], ["Si", 0.0037, 0.9979, 0.9996], ["Si", 0.1683, 0.3335, 0.0016], ["Si", 0.3292, 0.6631, 0.0004], ["Si", 0.3362, 0.1634, 0.0009], ["Si", 0.5009, 0.493, 0.9988], ["Si", 0.6573, 0.8227, 0.9996], ["Si", 0.4999, 0.996, 0.9997], ["Si", 0.6664, 0.3296, 0.0005], ["Si", 0.8333, 0.6697, 0.9999], ["Si", 0.8333, 0.166, 0.9989], ["C", 0.1649, 0.6656, 0.0143], ["C", 0.3343, 0.9975, 0.0141], ["C", 0.1679, 0.1657, 0.0141], ["C", 0.3353, 0.4979, 0.014], ["C", 0.4974, 0.8298, 0.0145], ["C", 0.5005, 0.3299, 0.0146], ["C", 0.6641, 0.6621, 0.0141], ["C", 0.8315, 0.9954, 0.0118], ["C", 0.6677, 0.1635, 0.0138], ["C", 0.8327, 0.5, 0.0137], ["C", 0.0033, 0.8337, 0.0139], ["C", 0.9998, 0.3329, 0.0135], ["Si", 0.1661, 0.6668, 0.0569], ["Si", 0.3333, 0.9991, 0.0569], ["Si", 0.167, 0.1662, 0.0571], ["Si", 0.3342, 0.4998, 0.0569], ["Si", 0.4994, 0.8326, 0.057], ["Si", 0.5001, 0.333, 0.0571], ["Si", 0.6657, 0.6655, 0.0568], ["Si", 0.8325, 0.9987, 0.0562], ["Si", 0.6668, 0.1658, 0.0568], ["Si", 0.8333, 0.5004, 0.0567], ["Si", 0.001, 0.8335, 0.0567], ["Si", 0.9997, 0.3335, 0.0569], ["C", 0.1667, 0.5, 0.0712], ["C", 0.3333, 0.8333, 0.0712], ["C", 0.1667, 1.0, 0.0712], ["C", 0.3333, 0.3333, 0.0712], ["C", 0.5, 0.6667, 0.0712], ["C", 0.5, 0.1667, 0.0712], ["C", 0.6667, 0.5, 0.0712], ["C", 0.8333, 0.8333, 0.0712], ["C", 0.6667, 1.0, 0.0712], ["C", 0.8333, 0.3333, 0.0712], ["C", 0.0, 0.6667, 0.0712], ["C", 0.0, 0.1667, 0.0712], ["Si", 0.1667, 0.5, 0.114], ["Si", 0.3333, 0.8333, 0.114], ["Si", 0.1667, 1.0, 0.114], ["Si", 0.3333, 0.3333, 0.114], ["Si", 0.5, 0.6667, 0.114], ["Si", 0.5, 0.1667, 0.114], ["Si", 0.6667, 0.5, 0.114], ["Si", 0.8333, 0.8333, 0.114], ["Si", 0.6667, 1.0, 0.114], ["Si", 0.8333, 0.3333, 0.114], ["Si", 0.0, 0.6667, 0.114], ["Si", 0.0, 0.1667, 0.114], ["C", 0.1667, 0.6667, 0.1283], ["C", 0.3333, 0.0, 0.1283], ["C", 0.1667, 0.1667, 0.1283], ["C", 0.3333, 0.5, 0.1283], ["C", 0.5, 0.8333, 0.1283], ["C", 0.5, 0.3333, 0.1283], ["C", 0.6667, 0.6667, 0.1283], ["C", 0.8333, 0.0, 0.1283], ["C", 0.6667, 0.1667, 0.1283], ["C", 0.8333, 0.5, 0.1283], ["C", 0.0, 0.8333, 0.1283], ["C", 0.0, 0.3333, 0.1283], ["Si", 0.1667, 0.6667, 0.1711], ["Si", 0.3333, 0.0, 0.1711], ["Si", 0.1667, 0.1667, 0.1711], ["Si", 0.3333, 0.5, 0.1711], ["Si", 0.5, 0.8333, 0.1711], ["Si", 0.5, 0.3333, 0.1711], ["Si", 0.6667, 0.6667, 0.1711], ["Si", 0.8333, 0.0, 0.1711], ["Si", 0.6667, 0.1667, 0.1711], ["Si", 0.8333, 0.5, 0.1711], ["Si", 0.0, 0.8333, 0.1711], ["Si", 0.0, 0.3333, 0.1711], ["C", 1.0, 0.5, 0.1852], ["C", 0.1667, 0.8333, 0.1852], ["C", 0.0, 0.0, 0.1852], ["C", 0.1667, 0.3333, 0.1852], ["C", 0.3333, 0.6667, 0.1852], ["C", 0.3333, 0.1667, 0.1852], ["C", 0.5, 0.5, 0.1852], ["C", 0.6667, 0.8333, 0.1852], ["C", 0.5, 1.0, 0.1852], ["C", 0.6667, 0.3333, 0.1852], ["C", 0.8333, 0.6667, 0.1852], ["C", 0.8333, 0.1667, 0.1852], ["Si", 1.0, 0.5, 0.2281], ["Si", 0.1667, 0.8333, 0.2281], ["Si", 0.0, 0.0, 0.2281], ["Si", 0.1667, 0.3333, 0.2281], ["Si", 0.3333, 0.6667, 0.2281], ["Si", 0.3333, 0.1667, 0.2281], ["Si", 0.5, 0.5, 0.2281], ["Si", 0.6667, 0.8333, 0.2281], ["Si", 0.5, 1.0, 0.2281], ["Si", 0.6667, 0.3333, 0.2281], ["Si", 0.8333, 0.6667, 0.2281], ["Si", 0.8333, 0.1667, 0.2281], ["C", 0.1667, 0.6667, 0.2424], ["C", 0.3333, 0.0, 0.2424], ["C", 0.1667, 0.1667, 0.2424], ["C", 0.3333, 0.5, 0.2424], ["C", 0.5, 0.8333, 0.2424], ["C", 0.5, 0.3333, 0.2424], ["C", 0.6667, 0.6667, 0.2424], ["C", 0.8333, 0.0, 0.2424], ["C", 0.6667, 0.1667, 0.2424], ["C", 0.8333, 0.5, 0.2424], ["C", 0.0, 0.8333, 0.2424], ["C", 0.0, 0.3333, 0.2424], ["H", 0.1667, 0.6667, 0.2666], ["H", 0.3333, 0.0, 0.2666], ["H", 0.1667, 0.1667, 0.2666], ["H", 0.3333, 0.5, 0.2666], ["H", 0.5, 0.8333, 0.2666], ["H", 0.5, 0.3333, 0.2666], ["H", 0.6667, 0.6667, 0.2666], ["H", 0.8333, 0.0, 0.2666], ["H", 0.6667, 0.1667, 0.2666], ["H", 0.8333, 0.5, 0.2666], ["H", 0.0, 0.8333, 0.2666], ["H", 0.0, 0.3333, 0.2666], ["N", 0.4233, 0.7848, 0.9043], ["O", 0.1748, 0.8317, 0.9611], ["O", 0.5453, 0.5842, 0.8906], ["O", 0.017, 0.0106, 0.9617], ["Lu", 0.0597, 0.853, 0.7396], ["Lu", 0.9262, 0.1016, 0.8669], ["O", 0.64, 0.8064, 0.9622], ["Lu", 0.3358, 0.0202, 0.6866], ["O", 0.7538, 0.9232, 0.8938], ["O", 0.1542, 0.255, 0.8552], ["O", 0.7473, 0.655, 0.7852], ["Zr", 0.8217, 0.9698, 0.6899], ["O", 0.6367, 0.385, 0.8445], ["O", 0.1752, 0.563, 0.7224], ["N", 0.5, 0.131, 0.9024], ["O", 0.8216, 0.1491, 0.6579], ["O", 0.3889, 0.3714, 0.8241], ["O", 0.7045, 0.757, 0.8434], ["Zr", 0.3572, 0.2904, 0.746], ["O", 0.6783, 0.3498, 0.6585], ["Zr", 0.6343, 0.713, 0.7531], ["Zr", 0.3154, 0.5212, 0.8016], ["O", 0.4893, 0.7306, 0.7238], ["O", 0.9503, 0.64, 0.7153], ["Zr", 0.6232, 0.1638, 0.7546], ["O", 0.8455, 0.1713, 0.9611], ["Zr", 0.8554, 0.8482, 0.8108], ["O", 0.1525, 0.7918, 0.9003], ["O", 0.627, 0.1572, 0.8081], ["O", 0.0194, 0.4881, 0.8461], ["Lu", 0.4523, 0.6279, 0.9345], ["O", 0.9423, 0.1207, 0.8135], ["O", 0.1759, 0.8336, 0.6575], ["Lu", 0.8184, 0.9778, 0.939], ["O", 0.8412, 0.6898, 0.9635], ["O", 0.9876, 0.504, 0.6579], ["N", 0.5311, 0.2901, 0.7657], ["O", 0.8472, 0.2365, 0.7644], ["O", 0.359, 0.302, 0.9082], ["Zr", 0.1991, 0.1932, 0.9372], ["Zr", 0.5588, 0.7912, 0.8688], ["Zr", 0.1487, 0.6543, 0.6832], ["O", 0.8385, 0.4637, 0.7917], ["O", 0.5125, 0.5067, 0.6567], ["Zr", 0.0356, 0.6179, 0.8119], ["O", 0.2221, 0.0931, 0.7215], ["O", 0.4983, 0.4796, 0.9614], ["O", 0.8044, 0.2131, 0.8625], ["O", 0.2095, 0.4665, 0.9047], ["O", 0.9959, 0.1584, 0.7133], ["O", 0.1658, 0.3301, 0.9631], ["Lu", 0.2066, 0.6268, 0.8747], ["O", 0.4457, 0.9694, 0.7615], ["O", 0.8498, 0.8693, 0.7281], ["Zr", 0.178, 0.1537, 0.8173], ["O", 0.3156, 0.1702, 0.6578], ["O", 0.3186, 0.654, 0.9641], ["Zr", 0.7616, 0.5307, 0.6918], ["N", 0.7709, 0.4925, 0.9087], ["Zr", 0.1548, 0.1958, 0.685], ["Lu", 0.9687, 0.4725, 0.7473], ["O", 0.496, 0.9877, 0.9629], ["Lu", 0.7385, 0.5852, 0.868], ["Zr", 0.3495, 0.42, 0.8686], ["Lu", 0.8749, 0.2851, 0.8135], ["Zr", 0.5759, 0.3416, 0.9267], ["O", 0.5385, 0.9547, 0.8501], ["O", 0.9362, 0.7101, 0.8374], ["Lu", 0.9331, 0.0894, 0.7596], ["O", 0.5093, 0.0295, 0.6583], ["N", 0.3614, 0.5982, 0.8477], ["Lu", 0.4204, 0.9293, 0.8094], ["O", 0.7416, 0.8957, 0.7795], ["O", 0.998, 0.5031, 0.962], ["O", 0.6644, 0.8273, 0.66], ["O", 0.1768, 0.3496, 0.6567], ["O", 0.2994, 0.0591, 0.8292], ["N", 0.4096, 0.7229, 0.7861], ["O", 0.3283, 0.3881, 0.7101], ["Zr", 0.436, 0.5825, 0.6878], ["O", 0.0409, 0.9589, 0.7829], ["Zr", 0.3294, 0.7532, 0.7467], ["Zr", 0.3743, 0.9221, 0.9258], ["O", 0.0134, 0.9762, 0.8465], ["Lu", 0.0162, 0.3525, 0.9327], ["Zr", 0.6885, 0.187, 0.6857], ["O", 0.471, 0.504, 0.7714], ["Zr", 0.6043, 0.1747, 0.8599], ["O", 0.3341, 0.1628, 0.9633], ["O", 0.5179, 0.1513, 0.713], ["O", 0.6336, 0.5847, 0.715], ["O", 0.2367, 0.8358, 0.715], ["O", 0.8314, 0.665, 0.6575], ["O", 0.7825, 0.3593, 0.7162], ["Lu", 0.1435, 0.8887, 0.8581], ["O", 0.7089, 0.0538, 0.7154], ["O", 0.1969, 0.2536, 0.7758], ["N", 0.9972, 0.0153, 0.6616], ["O", 0.2222, 0.7718, 0.8346], ["Lu", 0.9733, 0.6588, 0.9353], ["N", 0.3242, 0.6583, 0.6618], ["O", 0.0134, 0.1582, 0.9134], ["Zr", 0.6145, 0.4358, 0.7983], ["O", 0.1159, 0.7157, 0.769], ["O", 0.6612, 0.3204, 0.9639], ["O", 0.1035, 0.4686, 0.7909]]}, "definitions": "The barrier for holes is the channel's valence edge less the insulator's, and that for electrons is the insulator's conduction edge less the channel's. By our own rule, the glass's valence edge passes over one filled level for every 20 anions, which in oxides usually puts it 0.2 to 0.7 eV under the highest, and with nitrogen can put it further. Its conduction edge passes over up to as many empty levels that are spread over fewer than ten atoms.", "run_times": ["r²SCAN and HSE06 on the channel's crystal (8 atoms): 8 s on 16 vCPUs (Intel Xeon).", "melt, quench and vibrations of the glass with PET-MAD, 6 runs (95 atoms): 1,114 to 2,303 s each on 4 vCPUs (AMD EPYC, Intel Xeon).", "r²SCAN relaxation of the glass in the DFT code, 6 runs (95 atoms): 210 to 683 s each on 16 vCPUs (Intel Xeon).", "levels of the glass in the DFT code, once with HSE06 and twice with dielectric-dependent PBE0, 6 runs (95 atoms): 514 to 1,696 s each on 16 vCPUs (Intel Xeon).", "melt and quench of the insulator on the channel with PET-MAD, 10 runs (274 atoms): 1,261 to 1,899 s each on 16 vCPUs (AMD EPYC).", "r²SCAN relaxation of the stack in the DFT code, 10 runs (370 atoms): 257 to 651 s each on 16 vCPUs (Intel Xeon)."]}